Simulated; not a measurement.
{"formula": "BaSr2Cd4", "space_group": "Immm", "property": "optical response and colour of a metal", "method": {"name": "r²SCAN", "program": "dft", "known_error": "In our tests on 21 metals, its reflectance near 633 nm missed the measured one by 4 percentage points in the median, but by 19 to 28 in copper, TiN and AuAl₂, and in an earlier test by 38 in VN."}, "notes": ["The spectrum is that of independent particles, without local fields or spin–orbit coupling. The free electrons' damping isn't calculated, but taken as 0.1 eV. The transitions between bands are smeared by 0.1 eV, and their lifetimes, which would smooth peaks and dips, are left out.", "A reflectance is a flat surface's at normal incidence, and the colour is that of its mirror reflection in daylight. They and ε are means over polarisations. The film is free-standing and has that mean ε, and the sunlight is AM1.5G. The sphere is far smaller than the wavelength, and a value for a range is a mean over photon energy.", "The lowest plasmon is taken as the first energy at which ε₁ rises through zero with an ε₂ under 2, or under 5 if that zero is sharp. The strongest peak of energy loss can lie far higher. Over 8 eV ε₁ often grazes zero, so the plasmon can be many eV wide, and another zero could have counted. Its energy hasn't been tested against measurement."], "structure": {"cell": {"a": 4.413, "b": 5.089, "c": 21.591}, "sites": [["Ba", "2a", 0, 0, 0], ["Sr", "4j", 0.5, 0, 0.3113], ["Cd", "4i", 0, 0, 0.4322], ["Cd", "4j", 0.5, 0, 0.1413]], "relaxed_in": "r²SCAN", "starting_structure": "a calculated one from the Alexandria database"}, "values": {"unscreened_plasma_energy_of_free_electrons_eV": 3.42, "least_unscreened_plasma_energy_over_polarisations_eV": 3.08, "polarisation_of_plasmon_and_onset": "along b", "lowest_plasmon_eV": 8.08, "interband_onset_eV": null, "reflectance_percent": {"450 nm": 52, "550 nm": 64, "633 nm": 68, "650 nm": 69}, "permittivity_at_633_nm": {"ε1": -9.1, "ε2": 7.9}, "interband_ε2": {"0.5 eV": 80, "0.75 eV": 45, "1 eV": 27, "1.25 eV": 21, "1.5 eV": 16, "2 eV": 7.4, "3 eV": 3.3, "5 eV": 3.1}, "plasmonic_quality_−ε1/ε2_at_633_nm": 1.2, "colour_CIELAB": {"L*": 84, "a*": -3, "b*": 10, "C*": 10}, "sunlight_absorbed_by_an_opaque_piece_percent": 33, "daylight_through_a_10_nm_film_percent": 48, "width_of_hyperbolic_range_eV": 0.0, "absorption_of_a_small_sphere_in_water_um2_per_um3": {"400 to 700 nm": 48, "700 to 1350 nm": 6.1}, "mean_interband_ε2_from_800_to_2500_nm": 35}, "ground_state": {"method": "r²SCAN", "program": "dft", "energy_above_hull_meV_per_atom": 23, "magnetic_order": "none"}, "notes_on_the_results": {"notes": ["The free electrons' plasma energy is 3.42 eV (3.5 along a, 3.7 along b and 3.1 along c). The plasmon is given for light polarised along b, where the crystal conducts best. That polarisation's ε₁ first rises through zero at 2.87 eV, but with an ε₂ of 3.2 that is too damped to count as a plasmon. With such a loss a zero counts only if its width is under a fifth of its energy, and this one's width is 0.78 eV. The lowest zero that is sharp, or has little loss, is the plasmon at 8.08 eV. By axis, the lowest plasmons are: none under 8 eV (a zero at 5.08 eV is too damped) along a, none under 8 eV (a zero at 2.87 eV is too damped) along b and 3.27 eV along c.", "Up to 8 eV, the mean ε₂ of the transitions between bands has a local peak of 5.8 at 3.5 eV. For light polarised along b, the ε₂ of the transitions between bands is already over 1 at 0.3 eV, the lowest energy that is looked at, so no onset is given. A clear window, in which it stays under 1 just above the plasmon, is looked for only where the plasmon lies under 5 eV.", "At 633 nm, by axis, ε is −6.1 + 8.0i along a, −11 + 7.3i along b and −10 + 8.3i along c. Depending on the polarisation, it reflects 59% along a, 74% along b and 71% along c, a contrast of 15 points.", "Between 0.5 and 5 eV, a small sphere of it in water absorbs with its most prominent peak at 2.92 eV, where its cross-section for each volume is 90 μm² per μm³ and ε is −3.3 + 1.9i for the polarisation that absorbs most. By 5 eV that cross-section has risen further, to 109. The sphere's plasmon needs ε₁ near −3.5 and a small ε₂.", "From 2.87 eV to 3.80 eV, ε₁ is negative for one polarisation and positive for another, and that is the widest of several such stretches. But to count as hyperbolic it has to be larger in size than ε₂ in both, and no such range is 0.05 eV wide. Within that stretch it comes nearest at 3.08 eV, where ε is −1.8 + 3.8i along a, 1.3 + 4.9i along b and −1.9 + 1.8i along c."]}, "run_times": {"this_property": ["r²SCAN single point with independent-particle optics (7 atoms, 240 k-points, 138 bands, k·p interpolation between the k-points): 2.9 min on 4 vCPUs (Intel Xeon)."]}}